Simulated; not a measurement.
{"formula": "Tl2PbHfS4", "space_group": "C2/c", "property": "band gap", "method": {"name": "HSE06, without phonons or spin–orbit coupling, but for the values that name the coupling", "program": "dft", "known_error": "In our tests on 56 compounds of Tl, Pb or Bi, HSE06 without spin–orbit coupling missed the measured gap by 0.5 eV on average, and was usually too wide."}, "notes": ["The change that spin–orbit coupling makes to the gap is from HSE06 made self-consistent with it.", "In our tests on 16 gaps under 4 eV, HSE06 with the coupling was 0.2 eV narrower than measured on average, and it can be 1 eV narrower in an ionic crystal.", "Coordinates of k are in the reciprocal axes of the conventional cell."], "structure": {"cell": {"a": 15.463, "b": 8.229, "c": 6.722, "beta": 109.24}, "sites": [["Tl", "8f", 0.2491, 0.1257, 0.2307], ["Pb", "4e", 0, 0.8769, 0.25], ["Hf", "4e", 0, 0.3791, 0.25], ["S", "8f", 0.0958, 0.3976, 0.0029], ["S", "8f", 0.1068, 0.1639, 0.4635]], "relaxed_in": "r²SCAN+rVV10", "starting_structure": "a measured one from the Crystallography Open Database"}, "values": {"band_gap_eV": 1.36, "gap_type": "indirect", "valence_top_at": "zone-boundary point k = (1, 0, 0)", "conduction_bottom_at": "Γ", "least_direct_gap_eV": 2.34, "least_direct_gap_at": "Γ", "band_gap_with_spin_orbit_eV": 1.13, "least_direct_gap_with_spin_orbit_eV": 2.09}, "ground_state": {"method": "r²SCAN+rVV10", "program": "dft", "energy_above_hull_meV_per_atom": 0, "band_gap_eV": 1.05, "band_gap_with_spin_orbit_eV": 0.81, "magnetic_order": "none"}, "run_times": {"this_property": ["HSE06 single point with band energies (16 atoms, 48 k-points, bands at 4 k-points): 43 s on 32 vCPUs (AMD EPYC).", "HSE06 single point (16 atoms, 12 k-points): 15 s on 16 vCPUs (AMD EPYC).", "HSE06+SOC single point (16 atoms, 12 k-points): 1.8 min on 16 vCPUs (AMD EPYC).", "Together these used 55 vCPU-minutes."]}}